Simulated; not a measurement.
{"material": "amorphous SiO₂/largely crystalline HfO₂ with an oxide layer of 75% Ho and 25% Ce", "family": "dipole layers between amorphous silica and largely crystalline hafnia", "design": {"dopant": "Ho", "codopant": "Ce", "share": 25}, "added_cations_1e14_per_cm2": {"Ce": 1.81, "Ho": 5.44}, "method": "Learned potentials made this structure. NEP89 quenched the two films, and PET-MAD relaxed them, and then, with every mass set to 25 u, melted the middle of the stack at 5000 K, held it at 3200 K for 4.5 ps, cooled it to 1400 K in 9 ps and then to 100 K, and relaxed it. r²SCAN in our DFT code at 500 eV (PAW, Γ point, dipole correction) then relaxed it for up to 12 steps, towards 0.12 eV/Å. Atoms tagged 0 stayed where the potentials put them, and those tagged 2 moved as one body. The undoped stacks' and crystalline oxides' values were calculated beforehand in our DFT code, with the same PAW files. A threshold shift is the vacuum step of a blank, which is the same stack with a layer of HfO₂, less this stack's. The learned potential is poor for open 4f shells, so it melted Y in place of Ho, and only the DFT relaxation tells the two apart. There Ho is trivalent, with its 4f electrons held in the core, so their levels are left out of the gap.", "check_against_measurements": "This method missed its check: for six elements, differences between mean shifts were 0.32 V off, where 0.25 was allowed and predicting no change gives 0.44. That supports a large change's direction, and not its size. The other quantities are unchecked. No measured shift was compared for Ce. No measured shift was compared for Ho.", "limits": "There is no silicon channel, gate metal or fixed charge, and the layer was put at the interface by hand. The potentials have no explicit long-range electrostatics. PET-MAD's energies favour large dipoles more than r²SCAN's do, so it probably exaggerates differences between layers. The slab's free faces can set its gap. The melt's height is fixed by an assumed volume for each oxide, which the added thickness mostly repeats.", "note": "This is one small glass. Its step scatters from glass to glass by 0.6 to 1.2 V, depending on the layer, so only the mean of many is a prediction. A state's shares are as our DFT code divides it among the atoms, and another division would give other shares.", "caution": "Some of these results are doubtful; see the notes after them.", "zero_of_the_shifts": "The blank only adds HfO₂ to HfO₂, which should shift nothing, yet its vacuum step lies 0.26 ± 0.05 V from that of the stack with no layer, for an unknown cause. So the zero of these shifts is unsure by about that much, and those from the blank were mostly more negative than the measured ones.", "threshold_shift_of_all_cells_V": {"mean": -0.411, "standard_error": 0.067, "cells": 126, "mean_from_the_stack_with_no_layer": -0.133}, "r2SCAN": {"vacuum_step_hafnia_less_silica_eV": -1.417, "slab_gap_eV": 1.324, "highest_filled_state_shares": {"O": 0.95, "Si": 0.0, "Hf": 0.04, "Ho": 0.0, "Ce": 0.0}, "lowest_empty_state_shares": {"O": 0.04, "Si": 0.0, "Hf": 0.0, "Ho": 0.0, "Ce": 0.96}, "threshold_shift_V": -0.441, "largest_force_left_eV_per_angstrom": 0.092, "dopants": {"Ce": {"effective_coordination_number": 4.76, "oxygen_bond_angstrom": 2.21, "share_of_its_oxygens_on_Si": 0.7, "share_of_its_oxygens_on_Hf": 0.6}, "Ho": {"effective_coordination_number": 5.54, "oxygen_bond_angstrom": 2.245, "share_of_its_oxygens_on_Si": 0.35, "share_of_its_oxygens_on_Hf": 0.73}}, "Si_O_Si_bridges": 39, "oxygens_on_one_Si": 18, "O_O_bonds": 0}, "structure_from_the_learned_potentials": {"cell_angstrom": [10.5, 10.5, 29.0], "elements": "O O Si O Si O O O O O Si Si O O O O O O O Si O O Si O O O O O Si O O O O Si O Si O Si O O Si O O O Si O O O Si O Si Si Si Si Si O O O O O O O O O Si Si Si Si O Si O Si Hf O O O Hf Hf O O O O O O Hf Hf O O O O O O O O O O O O O O O Hf Hf O O Hf Hf O O Hf Hf O O O Hf O O Hf Hf Hf O Hf O O O O O Hf O O Hf Hf O Hf O O O O Hf Hf O O Hf Hf O O O O Ho Ce O Ce Ho O Ho O O O Ho O Ho Ho O O O", "tags": "000100110111100000111011001101010000010101100100101111111100111110000000112212212121222121111221222222112111122221221122112121122211211112121112111111111111111111111", "positions_angstrom": [[3.497, 2.172, 6.118], [4.709, 10.22, 8.445], [0.591, 2.062, 8.479], [7.405, 2.551, 9.223], [2.102, 1.363, 6.128], [1.678, 7.81, 5.02], [0.524, 10.075, 11.345], [2.928, 10.372, 10.425], [9.574, 1.588, 8.136], [8.772, 0.639, 10.377], [6.046, 3.379, 9.004], [10.326, 6.078, 11.922], [3.92, 7.026, 14.08], [1.025, 2.388, 5.462], [9.637, 4.157, 6.21], [4.038, 8.484, 5.672], [7.383, 0.137, 8.087], [5.687, 0.768, 6.278], [4.809, 8.584, 10.358], [7.8, 7.615, 11.681], [10.291, 6.153, 10.271], [10.448, 8.305, 8.753], [4.504, 10.186, 10.09], [5.427, 3.731, 10.449], [1.365, 6.654, 7.4], [8.922, 6.267, 7.831], [8.123, 7.547, 10.058], [4.261, 6.066, 10.503], [2.509, 8.99, 5.778], [7.313, 1.095, 13.151], [2.26, 10.498, 5.252], [2.347, 7.734, 9.66], [4.19, 7.248, 8.048], [8.236, 1.189, 8.955], [9.948, 6.637, 5.485], [6.011, 10.142, 7.419], [7.526, 5.428, 5.791], [3.944, 7.401, 9.661], [5.747, 3.474, 6.192], [4.506, 5.007, 15.897], [4.978, 2.168, 6.732], [1.151, 6.576, 12.711], [0.633, 1.943, 10.112], [4.911, 2.234, 8.375], [9.001, 5.64, 6.339], [7.719, 9.181, 12.087], [5.216, 6.1, 6.152], [1.629, 1.094, 7.676], [9.762, 2.306, 16.491], [0.963, 3.523, 7.839], [6.596, 8.572, 15.8], [9.428, 7.057, 9.193], [4.062, 4.53, 10.966], [2.099, 10.247, 11.814], [7.722, 10.026, 13.471], [6.55, 6.757, 12.265], [6.364, 10.394, 18.304], [0.577, 1.317, 16.286], [6.573, 4.87, 8.245], [2.074, 9.091, 7.33], [2.668, 3.93, 10.537], [5.296, 0.744, 11.031], [10.06, 1.833, 12.399], [1.086, 10.38, 20.337], [10.202, 0.926, 11.069], [6.244, 4.941, 6.638], [4.938, 7.596, 6.68], [1.471, 7.997, 8.326], [6.199, 8.6, 6.952], [1.042, 6.544, 5.801], [1.518, 5.007, 5.517], [0.704, 3.779, 6.237], [9.932, 9.154, 19.853], [4.615, 10.345, 20.312], [6.349, 6.518, 22.165], [9.849, 3.994, 21.975], [6.3, 9.196, 19.862], [8.098, 5.402, 22.457], [8.094, 9.281, 23.911], [8.15, 10.442, 20.351], [6.348, 3.993, 21.973], [8.176, 4.885, 20.362], [2.848, 6.517, 22.167], [8.17, 8.023, 19.258], [4.598, 5.403, 22.457], [1.097, 0.155, 22.443], [8.101, 6.842, 23.977], [9.959, 10.324, 18.206], [9.847, 1.274, 22.157], [1.995, 3.237, 14.42], [6.718, 3.685, 13.349], [2.881, 10.23, 18.228], [4.499, 5.018, 20.212], [4.596, 9.282, 23.915], [4.598, 6.842, 23.98], [1.068, 5.386, 20.33], [6.345, 9.245, 21.962], [4.596, 4.028, 23.926], [9.848, 6.52, 22.155], [4.596, 1.586, 23.972], [9.848, 9.248, 21.96], [6.349, 7.992, 23.548], [1.114, 6.595, 17.672], [2.881, 7.402, 18.089], [2.848, 9.243, 21.961], [6.35, 4.413, 19.703], [9.94, 9.759, 16.092], [9.611, 3.515, 15.459], [4.875, 7.894, 19.479], [1.097, 5.402, 22.456], [9.848, 7.99, 23.542], [1.099, 4.029, 23.928], [1.097, 1.586, 23.974], [6.394, 2.683, 18.824], [2.848, 7.991, 23.548], [2.847, 1.269, 22.156], [8.563, 1.221, 16.326], [5.523, 2.045, 12.615], [9.848, 2.736, 23.555], [6.347, 2.735, 23.554], [10.126, 4.507, 12.348], [2.951, 8.856, 19.61], [8.096, 4.028, 23.93], [6.565, 9.321, 14.379], [2.846, 3.993, 21.972], [9.766, 5.633, 18.187], [0.92, 2.87, 20.016], [4.596, 0.153, 22.441], [1.093, 6.841, 23.977], [6.347, 1.27, 22.159], [2.028, 7.646, 14.159], [2.665, 4.049, 19.866], [8.097, 1.586, 23.976], [2.759, 4.133, 16.019], [10.128, 7.78, 16.857], [1.271, 9.283, 15.264], [3.276, 2.237, 16.612], [1.096, 9.281, 23.914], [10.019, 4.268, 19.724], [8.097, 0.156, 22.442], [1.765, 6.187, 15.756], [0.922, 7.946, 19.405], [8.303, 6.971, 17.567], [2.848, 2.735, 23.551], [9.701, 2.782, 18.09], [6.68, 5.762, 18.249], [2.064, 4.636, 17.922], [2.542, 9.123, 12.853], [4.601, 1.162, 18.178], [5.496, 5.763, 13.853], [5.2, 8.708, 16.559], [8.708, 3.09, 13.542], [8.026, 1.165, 18.509], [9.128, 9.938, 14.264], [1.562, 3.26, 12.245], [3.331, 2.329, 19.364], [4.23, 4.178, 12.569], [6.849, 6.902, 15.802], [1.335, 1.263, 18.622], [4.528, 1.405, 14.04], [4.821, 6.768, 17.399], [2.515, 1.028, 14.833], [7.967, 8.927, 16.626], [9.087, 6.968, 12.452], [2.186, 1.179, 12.591]]}, "structure_after_r2SCAN": {"cell_angstrom": [10.5, 10.5, 29.0], "elements": "O O Si O Si O O O O O Si Si O O O O O O O Si O O Si O O O O O Si O O O O Si O Si O Si O O Si O O O Si O O O Si O Si Si Si Si Si O O O O O O O O O Si Si Si Si O Si O Si Hf O O O Hf Hf O O O O O O Hf Hf O O O O O O O O O O O O O O O Hf Hf O O Hf Hf O O Hf Hf O O O Hf O O Hf Hf Hf O Hf O O O O O Hf O O Hf Hf O Hf O O O O Hf Hf O O Hf Hf O O O O Ho Ce O Ce Ho O Ho O O O Ho O Ho Ho O O O", "tags": "000100110111100000111011001101010000010101100100101111111100111110000000112212212121222121111221222222112111122221221122112121122211211112121112111111111111111111111", "positions_angstrom": [[3.497, 2.172, 6.118], [4.709, 10.22, 8.445], [0.591, 2.062, 8.479], [7.405, 2.553, 9.234], [2.102, 1.363, 6.128], [1.678, 7.81, 5.02], [0.501, 10.07, 11.292], [2.866, 10.378, 10.253], [9.574, 1.588, 8.136], [8.758, 0.644, 10.376], [6.049, 3.377, 8.982], [10.27, 6.099, 11.844], [3.901, 7.117, 13.968], [1.025, 2.388, 5.462], [9.637, 4.157, 6.21], [4.038, 8.484, 5.672], [7.383, 0.137, 8.087], [5.687, 0.768, 6.278], [4.773, 8.594, 10.368], [7.774, 7.652, 11.559], [10.26, 6.134, 10.207], [10.448, 8.305, 8.753], [4.46, 10.184, 10.057], [5.405, 3.738, 10.413], [1.365, 6.654, 7.4], [8.922, 6.267, 7.831], [8.096, 7.558, 9.956], [4.232, 6.067, 10.503], [2.509, 8.99, 5.778], [7.22, 1.2, 12.898], [2.26, 10.498, 5.252], [2.334, 7.722, 9.661], [4.19, 7.248, 8.048], [8.236, 1.189, 8.955], [9.948, 6.637, 5.485], [6.011, 10.142, 7.419], [7.526, 5.428, 5.791], [3.928, 7.406, 9.656], [5.747, 3.474, 6.192], [4.427, 5.011, 15.638], [4.978, 2.168, 6.732], [1.144, 6.554, 12.563], [0.613, 1.956, 10.111], [4.911, 2.234, 8.375], [9.001, 5.64, 6.339], [7.596, 9.224, 11.872], [5.216, 6.1, 6.152], [1.629, 1.094, 7.676], [9.701, 2.421, 16.159], [0.963, 3.523, 7.839], [6.478, 8.638, 15.479], [9.423, 7.069, 9.153], [4.008, 4.514, 10.872], [2.093, 10.281, 11.665], [7.596, 10.123, 13.212], [6.557, 6.748, 12.115], [6.236, 10.477, 17.863], [0.456, 1.373, 15.937], [6.573, 4.87, 8.245], [2.074, 9.091, 7.33], [2.64, 3.913, 10.38], [5.19, 0.77, 11.002], [10.059, 1.845, 12.377], [0.974, 10.459, 19.898], [10.183, 0.923, 11.057], [6.244, 4.941, 6.638], [4.938, 7.596, 6.68], [1.471, 7.997, 8.326], [6.199, 8.6, 6.952], [1.042, 6.544, 5.801], [1.518, 5.007, 5.517], [0.704, 3.779, 6.237], [9.788, 9.267, 19.432], [4.492, 10.44, 19.868], [6.224, 6.596, 21.727], [9.724, 4.073, 21.538], [6.18, 9.282, 19.428], [7.974, 5.481, 22.02], [7.97, 9.36, 23.473], [8.02, 10.555, 19.904], [6.224, 4.072, 21.536], [8.05, 4.943, 19.937], [2.723, 6.596, 21.729], [8.048, 8.105, 18.869], [4.473, 5.482, 22.019], [0.972, 0.233, 22.005], [7.977, 6.921, 23.54], [9.807, 10.43, 17.781], [9.723, 1.353, 21.719], [1.891, 3.249, 14.152], [6.639, 3.738, 13.249], [2.754, 10.292, 17.8], [4.383, 5.096, 19.753], [4.471, 9.361, 23.477], [4.474, 6.92, 23.543], [0.947, 5.469, 19.878], [6.221, 9.324, 21.524], [4.472, 4.107, 23.489], [9.724, 6.598, 21.718], [4.471, 1.665, 23.534], [9.724, 9.327, 21.522], [6.224, 8.071, 23.11], [0.974, 6.635, 17.39], [2.75, 7.429, 17.799], [2.723, 9.322, 21.523], [6.234, 4.469, 19.284], [9.87, 9.784, 15.747], [9.663, 3.693, 15.181], [4.756, 7.978, 19.107], [0.972, 5.481, 22.018], [9.724, 8.069, 23.105], [0.974, 4.107, 23.49], [0.973, 1.665, 23.536], [6.28, 2.747, 18.395], [2.723, 8.07, 23.11], [2.722, 1.348, 21.718], [8.412, 1.48, 15.861], [5.36, 2.127, 12.518], [9.723, 2.814, 23.118], [6.223, 2.814, 23.116], [10.01, 4.531, 12.256], [2.813, 8.955, 19.221], [7.972, 4.107, 23.492], [6.41, 9.483, 14.12], [2.722, 4.072, 21.534], [9.613, 5.679, 17.806], [0.825, 2.929, 19.663], [4.472, 0.232, 22.004], [0.968, 6.92, 23.54], [6.223, 1.348, 21.722], [2.011, 7.702, 13.952], [2.556, 4.097, 19.467], [7.973, 1.665, 23.538], [2.634, 4.202, 15.703], [10.033, 7.82, 16.484], [1.206, 9.352, 14.976], [3.061, 2.305, 16.371], [0.972, 9.36, 23.476], [9.905, 4.304, 19.34], [7.973, 0.235, 22.004], [1.719, 6.239, 15.487], [0.761, 8.037, 19.017], [8.184, 7.02, 17.2], [2.723, 2.814, 23.114], [9.616, 2.824, 17.757], [6.552, 5.856, 17.856], [1.886, 4.653, 17.562], [2.6, 9.168, 12.677], [4.462, 1.229, 17.816], [5.444, 5.796, 13.678], [5.104, 8.708, 16.279], [8.597, 3.08, 13.407], [7.87, 1.24, 18.039], [9.02, 10.025, 13.956], [1.452, 3.286, 12.048], [3.213, 2.365, 19.027], [4.135, 4.127, 12.473], [6.756, 6.972, 15.392], [1.241, 1.362, 18.229], [4.481, 1.46, 13.999], [4.659, 6.816, 17.094], [2.418, 1.076, 14.624], [7.868, 8.986, 16.274], [9.09, 7.082, 12.359], [2.204, 1.237, 12.394]]}, "notes_on_the_results": {"known_limit": "Where our DFT code holds a lanthanide's 4f shell in the core, it uses pslibrary's PAW files with an added f projector. That projector was set by agreement with VASP, so a repeat in VASP isn't wholly independent. "}, "run_times": ["melt and quench of 2 cells with the learned potential PET-MAD, 64 runs (165 atoms): 2,097 to 5,542 s each on 4 vCPUs (AMD EPYC, Intel Xeon).", "r²SCAN relaxation in our DFT code, 128 runs (165 atoms): 341 to 6,477 s each on 16 vCPUs (AMD EPYC, Intel Xeon).", "HSE06 single point in our DFT code, 4 runs (165 atoms): 601 to 777 s each on 16 vCPUs (AMD EPYC)."]}